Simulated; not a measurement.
{"formula": "BaMg2Bi2", "space_group": "P-3m1", "property": "surface energy and band edges", "of": {"face": "(0 0 0 1)", "termination": "Mg, with Bi at 0.93 Å beneath it as cut"}, "method": {"name": "r²SCAN+rVV10 on a slab, with HSE06 for the band edges that are marked so", "program": "dft", "known_error": "In our tests on ten faces, ionisation energies were on average 0.4 eV off in HSE06 and 0.8 in r²SCAN, and up to 1.1 and 1.7 too low (MgO), and seven faces' affinities 0.3 and 0.4 eV off on average, and up to 0.9 and 1.2; the surface energy is untested."}, "notes": ["The cut breaks 9.8 Mg–Bi (2.95 Å) bonds per nm², besides 14.6 Mg–Mg (3.46 Å) contacts, for the two new faces together.", "The slab is bare and stoichiometric. A learned potential (PET-OMat) chose its cut and starting positions, from which r²SCAN+rVV10 relaxed it, with its middle held. A reconstruction may have been missed.", "The remaining notes are on the crystal's structure and ground state.", "The ground state's two gaps alone don't show whether spin–orbit coupling has inverted the bands.", "Without spin–orbit coupling, the gap in r²SCAN+rVV10 of a compound of Pb, Bi or Po can be far wider than the real one, as it is in PbTe and Bi₂Te₃.", "With spin–orbit coupling a gap in r²SCAN+rVV10 is usually too narrow, unless the bands are inverted, so it needn't be nearer the real one than the gap without."], "caution": "Some of these results are doubtful; see the notes after them.", "values": {"surface_energy_J_per_m2": 0.63, "ionisation_energy_eV": 3.99, "electron_affinity_eV": 2.94, "ionisation_energy_hse06_eV": 4.04, "electron_affinity_hse06_eV": 2.92, "gap_at_face_eV": 1.06, "tensile_surface_stress_averaged_over_directions_N_per_m": 0.3, "outer_atoms_move_out_from_slab_middle_A": {"Mg": -0.24}}, "structure": {"cell": {"a": 4.864, "c": 8.247}, "sites": [["Ba", "1a", 0, 0, 0], ["Mg", "2d", "1/3", "2/3", 0.3778], ["Bi", "2d", "1/3", "2/3", 0.7357]], "relaxed_in": "r²SCAN+rVV10", "starting_structure": "a measured one from the Crystallography Open Database", "slab": {"atoms": 15, "thickness_A": 24.7, "surface_cell": {"a": 4.86, "b": 4.86, "gamma": 120.0}}}, "ground_state": {"method": "r²SCAN+rVV10", "program": "dft", "energy_above_hull_meV_per_atom": 0, "magnetic_order": "none"}, "notes_on_the_results": {"notes": ["The values leave out spin–orbit coupling, which takes the crystal's gap from 1.06 to 0.47 eV, and can move both band edges. If it inverts the bands, the real face may have states that cross the gap.", "Another cut of this face gives 0.81 J/m²."]}, "run_times": {"this_property": ["The learned potential PET-OMat, first guess at the structure, which DFT may not use (5 atoms): 9 s on 4 vCPUs (Intel Xeon).", "The learned potential PET-OMat, screening and relaxations of candidate slabs, 3 runs (at most 128 atoms): from 22 s (1 face) to 2.8 min (12 faces) on 16 vCPUs (AMD EPYC), summing to 3.6 min.", "r²SCAN+rVV10 relaxation in a fixed cell, 7 runs (cell with vacuum): from 8 s (15 atoms, 16 k-points, 2 steps) to 81 s (60 atoms, 4 k-points, 6 steps) on 16 vCPUs (AMD EPYC), summing to 4.1 min.", "r²SCAN+rVV10 relaxation in a fixed cell (10 atoms, 16 k-points, cell with vacuum, 4 steps): 11 s on 4 vCPUs (AMD EPYC).", "r²SCAN+rVV10 single point, 8 runs: from 8 s (10 atoms, 120 k-points) to 67 s (60 atoms, 9 k-points, cell with vacuum) on 16 vCPUs (AMD EPYC), summing to 3.2 min.", "r²SCAN+rVV10 single point, 8 runs: from 8 s (5 atoms, 75 k-points) to 28 s (20 atoms, 8 k-points, cell with vacuum) on 4 vCPUs (AMD EPYC), summing to 1.9 min.", "r²SCAN+rVV10 single point with band energies, 4 runs (cell with vacuum): from 9 s (15 atoms, 25 k-points, bands at 12 k-points) to 1.7 min (60 atoms, 9 k-points, bands at 14 k-points) on 16 vCPUs (AMD EPYC), summing to 3.5 min.", "r²SCAN+rVV10 single point with band energies, 2 runs (5 atoms, bands at 1 k-point): 5 s (75 k-points) and 12 s (144 k-points) on 4 vCPUs (AMD EPYC).", "HSE06 single point with band energies (5 atoms, 144 k-points, bands at 2 k-points): 22 s on 16 vCPUs (AMD EPYC).", "HSE06 single point, 4 runs (cell with vacuum): from 31 s (10 atoms, 9 k-points) to 35 min (40 atoms, 4 k-points) on 16 vCPUs (AMD EPYC), summing to 55 min.", "Together these used 19 vCPU-hours.", "These runs were for 4 cuts of its faces together."]}}